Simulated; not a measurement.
{"film": "amorphous In–Ga–Zn oxide (In:Ga:Zn = 2:2:1)", "defect": "one added H", "method": "Plane-wave PAW DFT in VASP 6.6.1, with the potentials In_d, Ga_d_GW, Zn, O and H, at 450 eV, in a periodic amorphous cell of about 72 metal atoms, made self-consistent at the one k-point (¼, ¼, ¼). Each run begins with a rough one in PBEsol, which in a charged cell gives a BRMIX warning, as it starts from neutral atoms. Every run is a single point at a structure that r²SCAN relaxed in our DFT code, in a cell that a learned potential had quenched. A defect's structure is a minimum from a search about one site. It needn't be the lowest there, nor its charge the stable one. The cell has one defect for about 100 O, and a uniform background cancels any charge. Its O are matched to the perfect film's by the least movement, which also names any vacant site, and a distance from the defect is from the nearest of that site and its H. r²SCAN and LAK are meta-GGAs, and HSE06 is a screened hybrid. A shift is a core electron's binding energy, as XPS sees it, less its element's mean in the perfect cell. An initial-state shift has no hole, and is that of the depth of r²SCAN's 1s level, for the metals too. A shift with the hole comes from the cost in total energy of taking an electron from one atom's O 1s, In 3d, Ga 2p or Zn 2p shell and out of the cell, while the valence electrons relax, without spin, and the atoms and the other core electrons are held. That cost less the 1s level's depth is set against its mean over eight O, or two atoms of that metal, drawn at random from the perfect cell, and the difference is added to the initial-state shift. A defect's cell is aligned with the perfect one on the levels of the half of the atoms that lie furthest from the defect. The atoms described are any hydroxyl's O, the nearest metal to any H on metal and, where electrons are trapped, the nearby metal or pair of metals whose spheres gain most s electrons in r²SCAN. Beside an H, those must also match the metals that hold the electrons in our DFT code. If that leaves no O or no metal, the most changed one is added, which is that within 4 Å whose 1s level the defect moves most, up or down. In, Ga and Zn count as bonded to O within 2.65, 2.35 and 2.5 Å, and to H within 2.45, 2.2 and 2.25, and H to O within 1.3.", "film's_making": "The film is modelled by 8 cubic, periodic and stoichiometric cells of 168 atoms, with no surface and no hydrogen of their own. A learned potential cooled each from a melt, at 10 K/ps from 1,900 to 700 K, at no pressure. r²SCAN relaxed the cells to zero pressure, though a cube keeps a shear stress of about 1 GPa, and aged them: it put a vacancy (neutral, and +2) or a proton at each O, or a hydride beside each metal atom, relaxed, undid that and relaxed again, and kept any form that was over 0.04 eV lower with no O–O or metal–metal bond. A wider search can still find lower ones. A sputtered or ALD film isn't made so, and its structure may differ.", "known_errors": "An initial-state shift can have the wrong sign beside a defect: in our first 450 or so defects, r²SCAN's hole added 0.4 to 1.0 eV at a hydroxyl, and took 0.3 to 1.0 eV from a metal with trapped electrons, 0.2 ± 0.1 from a hydride's metal and 0.1 ± 0.2 from an O beside a vacancy. Beside a charged defect that was alone, with no free carriers, the shifts would be roughly 0.2 eV higher for each positive charge and lower for each negative one, which can be 100% of them, and that isn't added. The few drawn atoms leave the zero of the shifts with a hole unsure by about 0.04 eV, or 8% of a shift of 0.5 eV. In five defects' cells, a cutoff of 600 eV or four k-points moved r²SCAN's shifts by at most 0.01 eV, or 2% of their mean size. Between gases, such shifts were within about 5% of those of PySCF with all electrons, though each metal had only two or three gases. No larger cell was tried, and no second code has repeated a film.", "lab_check": "Against hydroxyls' measured O 1s shifts in eight crystalline hydroxides and oxyhydroxides, r²SCAN's were 14% (0.16 eV) off on average, mostly too small, which passes our bar of 25%. LAK's and HSE06's were 12% off. In amorphous InGaZnO₄, ZnGa₂O₄ and ZnAl₂O₄, seven separations of O 1s from a metal's line, less the same in that metal's own oxide, were 92% (0.23 eV) off in r²SCAN, which misses that bar, though the sources themselves scatter by 0.1 to 0.3 eV. The shifts of metal–metal bonds in GaSe and InSe had the right sign and were 33% too small, but are too few for a test. No shift at a vacancy or a hydride was checked.", "series": "XPS shifts: added H atoms in amorphous In–Ga–Zn oxide (In:Ga:Zn = 2:2:1)", "cell": {"name": "cell 2, site 127", "atoms_with_no_defect": "In28 Ga28 Zn14 O98", "side_Å": 12.9, "film's_density_g/cm³": 5.88}, "charge": "−1", "hydrogen_is": "H on metal", "atoms_within_4_Å_of_the_defect_or_described_below,_by_their_numbers_in_this_cell,_xyz_in_Å": "H 168: 0.00 0.00 0.00; In 11: -0.26 0.81 1.50; O 149: -0.93 -2.19 -0.16; Ga 42: -1.44 1.39 -1.42; Ga 32: 0.86 -2.47 -0.13; O 79: -1.47 2.21 0.20; O 127: 0.27 1.61 -2.16; O 86: 1.27 -1.66 -1.80; O 88: 2.40 -1.47 0.41; O 123: 1.13 -0.37 2.65; O 150: 1.19 2.59 0.79; O 163: -2.06 -0.14 -2.13; Ga 46: -2.23 -2.10 1.15; Ga 48: 2.88 -0.90 -1.29; O 133: -2.40 -0.57 2.18; Zn 61: 1.96 2.42 -1.26; O 136: 3.09 0.84 -1.70; Ga 30: 2.72 -1.25 2.19; In 3: -2.39 -2.22 -1.80; O 142: -0.90 1.88 3.12; Ga 35: 0.37 0.67 -3.77", "about_this_form": ["This form is a minimum in r²SCAN, but not in HSE06. Relaxing it in HSE06 in our DFT code led to another structure, with a move of 0.5 Å. All values here, HSE06's included, are at r²SCAN's structure.", "This form came from a search for H on metal, which usually isn't the lowest at this charge: in r²SCAN a hydroxyl beside a metal–metal bond is often lower."], "atoms": [{"line": "O 1s of atom 149", "is": "the most changed O within 4 Å", "neighbours_(and_how_many_O_each_metal_has)": "Ga at 1.81 Å (4 O), Ga at 1.84 Å (4 O), In at 2.20 Å (6 O)", "from_the_defect_Å": 2.38, "in_the_perfect_film": "Ga at 1.85 Å (4 O), Ga at 1.87 Å (4 O), In at 2.21 Å (5 O)", "moved_from_there_Å": 1.24, "initial-state_shift_in_r²SCAN_eV": -0.23, "of_which_the_change_from_the_perfect_film_eV": -0.91, "shift_with_the_hole_eV": {"r²SCAN": -0.01, "LAK": -0.03, "HSE06": -0.01}}, {"line": "In 3d of atom 11", "is": "the nearest metal to an H on metal", "neighbours": "O at 2.05, 2.15, 2.26, 2.40 and 2.64 Å; H at 1.72 Å; nearest metal Ga at 3.20 Å", "from_the_defect_Å": 1.72, "in_the_perfect_film": "O at 2.07, 2.09, 2.13, 2.21 and 2.36 Å; nearest metal Ga at 3.28 Å", "moved_from_there_Å": 0.1, "initial-state_shift_in_r²SCAN_eV": 0.06, "of_which_the_change_from_the_perfect_film_eV": -0.53, "shift_with_the_hole_eV": {"r²SCAN": -0.06, "LAK": -0.08, "HSE06": -0.08}}], "other_atoms_within_4_Å": {"columns": "the atom (and its neighbours), its distance from the defect in Å, its initial-state shift in r²SCAN, and the change in that from the perfect film, in eV", "rows": ["Ga 42 (4 O) 2.45 -0.07 -0.11", "Ga 32 (4 O) 2.62 0.37 -0.18", "O 79 (In2GaZn) 2.66 0.06 -0.55", "O 127 (Ga2Zn) 2.71 0.10 -0.06", "O 86 (Ga3) 2.76 0.44 -0.13", "O 88 (Ga3) 2.85 0.70 -0.07", "O 123 (In2Ga) 2.90 -0.26 -0.26", "O 150 (In2GaZn) 2.95 0.67 -0.29", "O 163 (In2Ga) 2.97 -0.29 -0.19", "Ga 46 (4 O) 3.27 -0.51 -0.34", "Ga 48 (4 O) 3.28 0.41 -0.05", "O 133 (In2Ga2, was InGa2) 3.30 0.37 -0.12", "Zn 61 (5 O) 3.36 0.35 -0.10", "O 136 (Ga2Zn) 3.62 0.47 0.01", "Ga 30 (4 O) 3.71 -0.10 -0.10", "In 3 (6 O, was 5 O) 3.72 -0.34 -0.24", "O 142 (In2Ga) 3.76 -0.02 0.07", "Ga 35 (4 O) 3.85 0.07 -0.01"]}, "initial-state_shifts_in_r²SCAN_of_the_cell's_98_O": {"mean_change_from_the_perfect_film_of_the_11_within_4_Å_eV": -0.23, "greatest_eV": {"here": 0.72, "at_the_same_sites_in_the_perfect_film": 0.96}, "number_over_+0.8_eV": {"here": 0, "at_the_same_sites_in_the_perfect_film": 1}}, "rough_addition_to_the_shifts_beside_the_defect_if_it_were_alone,_with_no_background_or_free_carriers,_as_a_point_charge_in_the_film's_calculated_static_permittivity_eV": -0.21, "mean_seconds_for_one_hole_on_16_vCPUs,_with_the_last_two_starting_from_r²SCAN's_orbitals": {"the start in PBEsol": 258, "r²SCAN": 421, "LAK": 480, "HSE06": 2712}, "run_times": ["r²SCAN ground state, with core levels and field gradients, in VASP, 2 runs (168 to 169 atoms): 476 to 610 s each on 16 vCPUs (AMD EPYC, Intel Xeon).", "single points with a core hole in r²SCAN, then LAK, then HSE06, in VASP, 2 runs (169 atoms): 3,812 to 3,932 s each on 16 vCPUs (AMD EPYC, Intel Xeon).", "LAK ground state, with core levels and field gradients, in VASP (169 atoms): 1,374 s on 16 vCPUs (AMD EPYC).", "HSE06 ground state, with core levels and field gradients, in VASP (169 atoms): 4,309 s on 16 vCPUs (Intel Xeon)."]}